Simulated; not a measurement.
{"formula": "Rh4IrPt4", "space_group": "I4/mmm", "property": "orbital make-up of the electronic states", "method": {"name": "r²SCAN, with Löwdin's projections of the states", "program": "our DFT code", "known_error": "In our tests on 61 crystals, our DFT code and VASP agreed within 0.05 eV on a centre and 1 point on a share nine times in ten, but another choice of orbitals often changes a share by 10 to 60% of itself, and typically moves a centre by 0.1 eV, or by 0.3 for an early metal's d and 0.7 for a metal's p."}, "notes": ["Our DFT code projects the states on free atoms' orbitals, made orthogonal by Löwdin's method, and our own script averages over energy, so counts and shares are approximate.", "A shell's centre is the mean energy of the middle 80% of its filled states, over all its element's atoms, and its marks are the means around their 10% and 90% points. Its count includes its share of the bonds, so a formally empty shell has one too.", "Energies are from the Fermi level, and states are counted down to −12 eV. A shell may have gaps between its marks, so its centre is a mean and needn't be a level. Weight in a distant band can pull a mark far out, and the centre too.", "Densities of states are of both spins, and are converged to about 5%, except beside narrow peaks and in dips. Those at the Fermi level are averaged over about 0.1 eV, so beside a steep edge they take in its tail.", "The rest of the states lies in shells that aren't named, such as most elements' outer s, or in no orbital, as between the atoms. Most metals' empty p shells aren't projected on, so their neighbours' counts and shares take in part of that weight.", "These states are calculated without spin–orbit coupling, which would split Ir 5d and Pt 5d."], "structure": {"cell": {"a": 8.212, "c": 3.858}, "sites": [["Rh", "8i", 0.3367, 0, 0], ["Ir", "2a", 0, 0, 0], ["Pt", "8h", 0.3335, 0.3335, 0]], "relaxed_in": "r²SCAN", "starting_structure": "a calculated one from the Alexandria database"}, "values": {"filled_shells": {"Rh 4d": {"electrons_per_atom": 8.2, "centre_eV": -2.98, "lower_mark_eV": -5.8, "upper_mark_eV": -0.6}, "Ir 5d": {"electrons_per_atom": 7.9, "centre_eV": -3.38, "lower_mark_eV": -6.4, "upper_mark_eV": -0.6}, "Pt 5d": {"electrons_per_atom": 8.8, "centre_eV": -3.97, "lower_mark_eV": -6.4, "upper_mark_eV": -1.1}}, "states_at_the_fermi_level_per_eV_per_atom": 1.58, "mean_states_per_eV_per_atom_in_ranges_from_the_fermi_level": {"−1.5 to 0 eV": 1.15, "−0.3 to 0 eV": 1.39, "0 to 0.3 eV": 1.83, "0 to 1.5 eV": 0.86}, "shares_at_the_fermi_level_percent": {"Rh 4d": 53, "Pt 5d": 31, "Ir 5d": 12, "the rest": 3}, "states_at_the_fermi_level_per_eV_per_atom_of_its_element": {"Rh 4d": 1.89, "Ir 5d": 1.73, "Pt 5d": 1.11}}, "ground_state": {"method": "r²SCAN", "program": "our DFT code", "energy_above_hull_meV_per_atom": 42, "magnetic_order": "none"}, "notes_on_the_results": {"notes": ["Within 1.5 eV of the Fermi level the density of states, per eV and atom and averaged over about 0.1 eV, is highest (1.86) at +0.20 eV. It stays above half of that from −0.53 to +0.62 eV. Within 1.5 eV of the Fermi level it is lowest (0.24) at the upper end of that range."]}, "run_times": {"this_property": ["Our DFT code, r²SCAN single point with density of states (9 atoms, 10×10×10 k-mesh, 19×19×19 k-mesh for the density of states): 30 s on 16 vCPUs (AMD EPYC)."]}}